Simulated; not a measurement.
{"material": "amorphous Ge₄₀As₁₃S₂₄Se₂₃", "family": "selector and phase-change alloys", "design": {"base": "Ge", "second": "S", "second_percent": 24, "third": "As", "third_percent": 13, "fourth": "Se", "fourth_percent": 23}, "nominal_atomic_percent": {"As": 13.0, "Ge": 40.0, "S": 24.0, "Se": 23.0}, "method": "One cell of this glass, which learned potentials quenched from the melt and DFT then relaxed. One cell's values scatter about the glass's. The melts were cooled under a load, which was chosen to bring six trial glasses near their measured densities. So fast a quench leaves more disorder than a real glass has, and the composition may really crystallise or unmix. VASP then calculated the cells in r²SCAN+rVV10 at one k-point, without spin. A cell counts as relaxed if no force is over 0.15 eV/Å. A learned potential proposes how the ions follow a strain or a field, and directions in which it slides are pinned. That can leave one cell's modulus a fifth too high. The moduli are Voigt's averages, an upper bound. Neighbours are counted within 0.4 Å of the sum of their covalent radii but not across four-membered rings, and their means are over the atoms. The mean bond length averages each kind of bond's median. The formation energy is from the elements' crystals and molecules, whose runs had their own cutoff and k-meshes, with no correction. The electrons' responses are plain r²SCAN's. The spectrum is of independent electrons on a finer mesh, with the empty bands raised by HSE06's shift. Tauc's line is fitted where α is 100,000 to 400,000 per cm. The index is at 1550 nm, from that spectrum alone. The index leaves out the defects' absorption, below the Tauc gap or under 0.25 eV in r²SCAN. A nearly gapless cell's index can be a fifth from the others'.", "check_against_measurements": {"summary": "Against measurements on chalcogenide films and glasses, this method's mean error, and its root-mean-square error in a change, were: density 3% low and 4% (32 cases, and 1 with no value); Young's modulus 14% low and 20% (32 cases); index 7% high and 11% (18 cases); dielectric constant κ 4% high and 24% (8 cases, and 2 with no value); Tauc gap 22% low and 29% (27 cases). Over amorphous materials of all sorts, they were 1% high and 2% for 50 bond lengths, and 1% high and 13% for 53 coordination numbers. Between like materials the Tauc gap did no better than predicting no change. There were too few cases to judge dielectric constant κ. No formation energy or thermal conductivity was compared.", "properties": {"density": {"bar": "met", "least_change_taken_as_resolved": "10%"}, "Young's modulus": {"bar": "missed, with an error in a change of 20%, against a bar of 13% and 44% for predicting no change", "least_change_taken_as_resolved": "22%"}, "refractive index": {"bar": "missed, with an error in a change of 11%, against a bar of 3.5% and 22% for predicting no change", "least_change_taken_as_resolved": "13%"}, "mean bond length": {"bar": "missed, with an error in a change of 2.7% among films, against a bar of 2% and 22% for predicting no change", "least_change_taken_as_resolved": "4%"}, "mean coordination number": {"bar": "missed, with an error in a change of 13% (15% among films), against a bar of 10% and 69% for predicting no change", "least_change_taken_as_resolved": "17%"}}, "failed": {"Tauc gap, between like materials": "an error in a change of 29%, against a bar of 9% and 24% for predicting no change"}}, "atoms_in_the_cell": {"As": 12, "Ge": 40, "S": 24, "Se": 23}, "density_g_per_cm3": 4.104, "youngs_modulus_gpa": 19.625, "mean_coordination": 2.869, "mean_bond_length_angstrom": 2.407, "formation_energy_ev_per_atom": -0.115, "bulk_modulus_gpa": 18.399, "shear_modulus_gpa": 7.421, "failures": [], "structure_from_the_learned_potential": {"cubic_cell_side_angstrom": 13.716, "positions_angstrom": {"As": [[12.961, 12.405, 5.941], [2.251, 10.719, 6.348], [13.598, 2.814, 6.943], [9.44, 2.426, 13.638], [9.831, 7.864, 1.097], [8.763, 0.168, 0.898], [12.465, 5.105, 1.533], [10.627, 4.853, 10.704], [8.776, 3.579, 2.043], [1.568, 12.985, 5.533], [13.352, 7.089, 2.698], [0.938, 10.926, 9.704]], "Ge": [[8.052, 10.758, 5.775], [1.945, 6.824, 12.659], [4.025, 13.232, 12.215], [5.476, 1.568, 8.371], [1.798, 12.067, 3.258], [13.3, 12.639, 8.395], [6.355, 0.418, 11.662], [7.371, 2.597, 12.304], [0.033, 12.922, 1.715], [1.732, 13.023, 10.83], [6.569, 1.591, 3.639], [12.266, 1.062, 5.727], [7.408, 7.385, 1.152], [9.748, 9.875, 8.245], [13.599, 6.471, 5.133], [10.286, 8.771, 3.384], [1.894, 6.246, 2.39], [6.882, 4.895, 1.253], [10.184, 5.671, 2.204], [2.622, 6.317, 9.385], [10.089, 6.394, 8.682], [9.927, 1.756, 8.403], [13.257, 3.647, 3.277], [13.47, 12.941, 12.341], [5.339, 6.494, 3.893], [4.991, 13.177, 5.542], [0.884, 3.457, 11.475], [4.088, 12.55, 2.068], [12.306, 10.422, 4.005], [6.723, 5.655, 11.374], [5.135, 4.696, 7.246], [2.258, 6.126, 5.926], [12.272, 10.25, 0.142], [12.698, 1.527, 10.37], [6.847, 8.86, 8.571], [12.993, 5.371, 11.163], [6.235, 10.995, 0.29], [4.716, 4.916, 9.713], [13.687, 8.347, 8.352], [9.018, 8.33, 11.733]], "S": [[8.583, 8.489, 6.908], [0.277, 5.988, 9.081], [2.837, 11.099, 8.518], [6.494, 2.934, 6.92], [3.139, 7.273, 4.111], [12.038, 3.089, 8.579], [8.034, 7.109, 9.807], [5.214, 4.613, 2.77], [6.672, 0.575, 1.521], [5.777, 3.839, 13.332], [12.648, 8.075, 6.266], [3.209, 4.147, 6.12], [4.552, 11.064, 12.419], [8.728, 10.35, 3.606], [3.03, 7.36, 0.819], [2.479, 4.654, 12.471], [0.799, 10.014, 3.312], [6.176, 8.244, 2.844], [8.195, 10.482, 9.701], [4.245, 0.606, 3.716], [11.641, 11.669, 12.104], [10.152, 11.431, 6.756], [2.838, 7.602, 7.48], [3.918, 0.477, 7.208]], "Se": [[12.556, 1.392, 3.367], [6.28, 6.42, 6.031], [4.012, 2.613, 9.946], [11.321, 8.537, 9.525], [9.506, 5.862, 12.562], [1.036, 0.854, 8.977], [8.019, 12.611, 12.62], [2.934, 8.116, 10.948], [10.003, 1.551, 5.983], [13.154, 0.974, 0.186], [9.894, 6.572, 4.423], [11.193, 13.412, 9.318], [7.28, 13.497, 5.341], [13.334, 7.248, 12.639], [1.91, 3.874, 2.839], [4.486, 10.839, 5.467], [7.619, 3.646, 10.211], [11.573, 11.896, 2.093], [6.958, 0.011, 9.368], [6.63, 8.514, 12.92], [3.189, 0.496, 0.475], [12.318, 4.433, 5.472], [0.911, 11.266, 13.714]]}}, "structure_relaxed_by_dft": {"cubic_cell_side_angstrom": 13.726, "positions_angstrom": {"As": [[12.848, 12.421, 6.005], [2.146, 10.815, 6.325], [0.054, 2.663, 7.08], [9.439, 2.526, 13.699], [9.813, 7.94, 1.199], [8.78, 0.248, 0.921], [12.472, 5.136, 1.521], [10.888, 4.887, 10.611], [8.812, 3.65, 2.089], [1.44, 13.024, 5.388], [13.405, 7.128, 2.662], [0.588, 10.918, 9.434]], "Ge": [[8.014, 10.883, 5.943], [2.148, 6.929, 12.581], [3.886, 13.31, 11.904], [5.558, 1.561, 8.297], [1.661, 12.028, 3.083], [13.207, 12.921, 8.457], [6.355, 0.409, 11.704], [7.332, 2.567, 12.399], [13.687, 12.617, 1.256], [1.075, 12.388, 11.456], [6.387, 1.568, 3.434], [12.406, 1.084, 5.637], [7.398, 7.436, 1.15], [9.757, 9.965, 8.438], [13.619, 6.471, 5.118], [10.285, 8.772, 3.513], [1.979, 6.352, 2.357], [6.867, 4.934, 1.32], [10.203, 5.729, 2.275], [2.847, 6.179, 9.39], [10.292, 6.498, 8.646], [9.74, 1.975, 8.099], [13.376, 3.691, 3.231], [12.332, 12.57, 11.865], [5.391, 6.656, 3.945], [4.95, 13.167, 5.465], [1.0, 3.362, 11.934], [3.993, 12.503, 1.921], [12.302, 10.38, 4.052], [7.424, 5.754, 11.713], [5.228, 4.748, 7.312], [2.254, 6.16, 5.876], [12.18, 9.799, 0.323], [12.543, 1.988, 10.353], [6.847, 8.759, 8.759], [13.219, 5.302, 11.205], [6.273, 11.128, 0.231], [5.208, 4.883, 9.87], [0.267, 8.109, 8.486], [9.077, 8.682, 11.621]], "S": [[8.595, 8.607, 7.075], [0.497, 5.641, 9.114], [2.598, 11.36, 8.495], [6.529, 2.95, 6.802], [3.168, 7.384, 4.106], [11.913, 3.174, 8.33], [8.192, 7.035, 9.829], [5.332, 4.692, 2.98], [6.581, 0.501, 1.344], [5.759, 3.793, 13.476], [12.759, 7.989, 6.45], [3.26, 4.222, 6.2], [4.741, 11.182, 12.297], [8.816, 10.465, 3.81], [3.173, 7.43, 0.792], [2.69, 4.738, 12.375], [0.764, 9.947, 3.231], [6.217, 8.379, 2.842], [8.168, 10.418, 10.011], [4.122, 0.542, 3.644], [10.98, 10.834, 12.376], [10.007, 11.707, 7.168], [2.648, 7.646, 7.505], [3.961, 0.449, 7.193]], "Se": [[12.979, 1.376, 3.305], [6.201, 6.633, 6.14], [4.159, 2.678, 9.868], [11.358, 8.624, 9.612], [9.868, 5.819, 12.572], [0.903, 1.158, 9.01], [8.25, 12.795, 12.574], [3.077, 8.181, 10.833], [10.068, 1.476, 5.771], [12.452, 0.516, 13.624], [9.809, 6.564, 4.49], [11.17, 13.555, 9.812], [7.236, 13.5, 5.148], [13.533, 7.301, 12.501], [2.019, 3.988, 2.798], [4.393, 10.839, 5.447], [7.738, 3.713, 10.308], [11.542, 11.633, 2.027], [7.114, 0.129, 9.356], [6.669, 8.607, 12.918], [3.062, 0.407, 0.375], [12.435, 4.405, 5.334], [0.833, 10.837, 13.436]]}}, "run_times": ["melt and quench on a learned NEP in LAMMPS, and an anneal on PET-MAD-S 1.6, 6 runs (95 to 101 atoms): 1,021 to 1,389 s each on 4 vCPUs (AMD EPYC).", "r²SCAN+rVV10 relaxation in VASP, 6 runs (95 to 101 atoms): 369 to 1,253 s each on 16 vCPUs (AMD EPYC, Intel Xeon).", "r²SCAN response to a field in VASP, 4 runs (95 to 101 atoms): 1,661 to 2,906 s each on 16 vCPUs (AMD EPYC).", "r²SCAN+rVV10 force constants in VASP, 4 runs (95 to 101 atoms): 518 to 826 s each on 16 vCPUs (AMD EPYC).", "r²SCAN+rVV10 elastic constants in VASP, 6 runs (95 to 101 atoms): 789 to 1,938 s each on 16 vCPUs (AMD EPYC).", "HSE06 levels in VASP, 4 runs (95 to 101 atoms): 177 to 465 s each on 16 vCPUs (AMD EPYC).", "r²SCAN optical spectrum in VASP, 4 runs (95 to 101 atoms): 468 to 664 s each on 16 vCPUs (AMD EPYC)."]}